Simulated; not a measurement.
{"formula": "C12H14N4S2", "space_group": "P-1", "property": "refractive index and optical absorption", "method": {"name": "r²SCAN+rVV10 by independent particles, moved to HSE06's gap, without excitons, local fields, phonons or spin–orbit coupling", "program": "dft", "known_error": "In our tests on three crystals of molecules or rare-gas atoms the refractive index was 6 to 9% too high, partly because their relaxed cells are denser than the measured ones."}, "notes": ["Local fields, which are strong in a molecule or a molecular ion, would lower the index most along its bonds, and can halve the birefringence.", "The onsets rest on HSE06's gap, which is too narrow in such crystals, and leave out excitons, which lower a real edge and so take back much of that error, or reverse it. In our two tests, that gap lay 0.3 and 0.4 eV above the measured edge of absorption.", "Coordinates of k are in the reciprocal axes of the conventional cell.", "The remaining notes are on the crystal's structure and ground state.", "In a crystal of molecules, the gap in r²SCAN+rVV10 was typically 35 to 45% narrower than by G₀W₀ in our tests."], "structure": {"cell": {"a": 5.301, "b": 7.508, "c": 8.177, "alpha": 85.84, "beta": 85.04, "gamma": 78.4}, "sites": [["C", "2i", 0.011, 0.2853, 0.1635], ["C", "2i", 0.014, 0.7763, 0.1501], ["C", "2i", 0.202, 0.1499, 0.934], ["C", "2i", 0.2191, 0.6705, 0.062], ["C", "2i", 0.3299, 0.2396, 0.4231], ["C", "2i", 0.3662, 0.0371, 0.4703], ["H", "2i", 0.0248, 0.7991, 0.2781], ["H", "2i", 0.2189, 0.0103, 0.566], ["H", "2i", 0.3692, 0.0618, 0.8759], ["H", "2i", 0.3377, 0.965, 0.3638], ["H", "2i", 0.3586, 0.3159, 0.5267], ["H", "2i", 0.3964, 0.607, 0.1181], ["H", "2i", 0.4647, 0.2682, 0.3204], ["N", "2i", 0.2092, 0.639, 0.9049], ["N", "2i", 0.2174, 0.18, 0.0919], ["S", "2i", 0.0077, 0.3423, 0.368]], "relaxed_in": "r²SCAN+rVV10", "starting_structure": "a measured one from the Crystallography Open Database"}, "values": {"refractive_index_at_long_wavelengths": 1.8, "electronic_permittivity": 3.22, "refractive_index_at_589_nm": 1.84, "refractive_index_at_589_nm_by_polarisation": {"at 29° from b": 1.57, "at 38° from a": 1.88, "at 13° from c": 2.04}, "birefringence_at_long_wavelengths": 0.411, "birefringence_at_589_nm": 0.467, "abbe_number": 23, "onset_of_direct_absorption_at_1_per_μm_eV": 3.91, "onset_above_band_gap_eV": 0.1, "onset_of_direct_absorption_at_10_per_μm_eV": 4.64, "direct_absorption_at_589_nm_per_μm": 0, "efficiency_of_an_ideal_solar_cell_0.5_μm_thick_by_direct_absorption_percent": 0.1}, "ground_state": {"method": "r²SCAN+rVV10", "program": "dft", "energy_above_hull_meV_per_atom": 216, "magnetic_order": "none"}, "notes_on_the_results": {"notes": ["Every transition is moved up by 0.84 eV, which makes the least direct gap 3.90 eV, as in HSE06. The band gap in HSE06 is 3.82 eV, and without phonons nothing is absorbed between the two.", "The transition across r²SCAN+rVV10's least direct gap, at the zone-boundary point k = (0, 0.5, 0), is weak: its Kane energy 2|p|²/m is 0.25 eV, as a mean over polarisations. The first transition at that point whose mean Kane energy is 1 eV or more lies 1.08 eV higher.", "Some polarisation reaches 1 per μm at 3.90 eV, and at 4.55 eV all of them do, a spread of 0.66 eV. The first polarisation lies at 36° from a and the last at 39° from b, 87° apart.", "Up to 11 eV, the mean ε₂, smoothed by 0.1 eV, has peaks of 0.61 at 4.1 eV, 4.6 at 5.0 eV and 4.1 at 7.0 eV.", "The remaining notes are on the crystal's structure and ground state.", "Its volume ends 7% smaller than in the measured structure from which it began. The calculation leaves out thermal and zero-point expansion."]}, "run_times": {"this_property": ["HSE06 single point with band energies (32 atoms, 40 k-points, bands at 5 k-points): 27 s on 16 vCPUs (AMD EPYC).", "r²SCAN+rVV10 single point with independent-particle optics (32 atoms, 60 k-points, 30-point k-mesh for the optics, 125 bands, k·p interpolation between the k-points): 25 s on 16 vCPUs (AMD EPYC).", "r²SCAN+rVV10 single point with independent-particle optics (32 atoms, 60 k-points, 1 k-point for the optics, 46 empty bands): 16 s on 16 vCPUs (AMD EPYC).", "Together these used 18 vCPU-minutes."]}}